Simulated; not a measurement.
{"series": "HCOOH* + O* → HCOO* + OH* on Mo(110)", "what_changes": "the layer that covers the face", "about": "These values are gathered from the members' own records, and the series may have further members that aren't given here. A pair of members is compared in the methods that have both. The methods disagree on it if two put it in opposite orders, each by more than any stated margin, and it's otherwise too close to tell if one is within that margin. Signs are counted likewise. A percentage is null where the mean size is within the margin. Agreement between methods doesn't show that they're right.", "quantities": [{"quantity": "the top above the reactants, in eV", "methods_and_checks": ["Plane-wave PAW DFT. rev-vdW-DF2 made the structures and vibrations, from starts that learned potentials proposed, and r²SCAN+rVV10, optB88-vdW and RPBE are single points on those structures. optB88-vdW is close kin to rev-vdW-DF2, so their agreement shows little. RPBE has no dispersion, so it binds large fragments too weakly, to the slab and to each other. A star marks what is adsorbed. Energies are electronic, with no zero-point energy unless they say so. PET-MAD ran with D3 dispersion. A covered cell keeps its whole layer, and no barrier to getting through that is counted. Against 15 barriers of small molecules on Ru, Rh, Ir and NiAl, derived from measurements (three are those of functionals that match molecular beams, one of them RPBE), the mean absolute error was 0.41 eV (46% of the mean size) in rev-vdW-DF2, 0.50 (55%) in r²SCAN+rVV10, 0.35 (39%) in optB88-vdW and 0.16 (18%) in RPBE. On average rev-vdW-DF2 put the 7 from the gas 0.56 eV (77%) too low, the 5 splittings on the surface 0.29 eV (31%) too low and the 3 recombinations 0.28 eV (22%) too high. In rev-vdW-DF2, 29 differences between them of over 0.2 eV (0.87 on average) were 58% off, and 86% had the right sign. So rev-vdW-DF2 missed our pass mark (0.2 eV and 25%, with differences under 50% off and 85% right in sign). RPBE met it. Trends between faces are barely tested. No measured case had a halogen, a precursor or a large ligand, or was on Mo or a silicide. That check is of clean faces. Among spectators only two values were checked, water's binding among O on Ru and CO's barrier to burning among O on Rh (with 0.44 of a layer, against the measured 0.5), and the mean absolute error was 0.18 eV (20% of the mean size) in rev-vdW-DF2, 0.33 (37%) in r²SCAN+rVV10, 0.18 (21%) in optB88-vdW and 0.27 (30%) in RPBE. These are too few for a pass."], "members": [{"member": "none", "rev-vdW-DF2": 0.26, "r²SCAN+rVV10": 0.23, "optB88-vdW": 0.32, "RPBE": 0.33}, {"member": "O*, 7 in the cell, or 6.2 a nm²", "note": "Its own record lists doubts. ", "rev-vdW-DF2": 0.24, "r²SCAN+rVV10": 0.24, "optB88-vdW": 0.25, "RPBE": 0.23}, {"member": "O*, 12 in the cell, or 10.7 a nm²", "note": "Its own record lists doubts. ", "rev-vdW-DF2": 0.26, "r²SCAN+rVV10": 0.32, "optB88-vdW": 0.24, "RPBE": 0.25}], "agreement": {"margin": 0.05, "all methods but RPBE": {"on_each_member's_sign": {"agree": 3, "disagree": 0}, "on_each_pair's_order": {"agree": 0, "disagree": 1, "too_close_to_tell": 2}}, "all methods": {"on_each_member's_sign": {"agree": 3, "disagree": 0}, "on_each_pair's_order": {"agree": 0, "disagree": 1, "too_close_to_tell": 2}}, "r²SCAN+rVV10 against rev-vdW-DF2": {"on_each_member's_sign": {"agree": 3, "disagree": 0}, "on_each_pair's_order": {"agree": 0, "disagree": 0, "too_close_to_tell": 3}, "mean_difference": 0.01, "mean_absolute_difference_as_percent_of_the_mean_size": 11.8, "mean_absolute_difference_in_changes_between_members_as_percent_of_their_mean_size": null}, "optB88-vdW against rev-vdW-DF2": {"on_each_member's_sign": {"agree": 3, "disagree": 0}, "on_each_pair's_order": {"agree": 0, "disagree": 0, "too_close_to_tell": 3}, "mean_difference": 0.0167, "mean_absolute_difference_as_percent_of_the_mean_size": 11.8, "mean_absolute_difference_in_changes_between_members_as_percent_of_their_mean_size": null}, "RPBE against rev-vdW-DF2": {"on_each_member's_sign": {"agree": 3, "disagree": 0}, "on_each_pair's_order": {"agree": 0, "disagree": 0, "too_close_to_tell": 3}, "mean_difference": 0.0167, "mean_absolute_difference_as_percent_of_the_mean_size": 11.8, "mean_absolute_difference_in_changes_between_members_as_percent_of_their_mean_size": null}}}]}